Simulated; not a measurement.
{"formula": "Nb2Pd8As", "space_group": "Immm", "property": "relaxed structure and formation energy", "method": {"name": "r²SCAN", "program": "dft", "known_error": "On alloys and other crystals with few anions or none in our tests, it missed measured formation enthalpies by 0.05 eV per atom and volumes by 1.5% on average. Its competing phases and elements may have used any of our builds. Put on one zero, their energies agreed within 0.13 meV per atom in nine of ten, but about one magnetic run in fifty ended in another state."}, "notes": ["A learned potential took the relaxation's first steps, and DFT finished it. No distortion of lower symmetry was looked for, except any that an order of spins or orbitals brings, so the crystal may be unstable against one.", "The hull is built from a list of measured and predicted phases of these elements, in the same method. Most of those were relaxed by a learned potential and then loosely by DFT, which in a few left the potential's cell as it was.", "In our tests the cohesive energies of 22 transition metals missed by 0.4 eV per atom on average, and a compound carries its elements' errors in proportion.", "The states at the Fermi level are averaged over about 0.1 eV.", "A label such as Pd1 counts that element's sites, in the structure's order.", "The formation energy is relative to bcc Nb, fcc Pd (ferromagnetic in r²SCAN, unlike the real metal; the moments lower that metal by about 10 meV per Pd atom) and black As (not its usual form).", "Our list of phases has no other structure of this formula, so none was compared."], "structure": {"cell": {"a": 4.578, "b": 5.622, "c": 13.518}, "sites": [["Nb", "4i", 0, 0, 0.1907], ["Pd", "4g", 0, 0.2477, 0], ["Pd", "4j", 0.5, 0, 0.3096], ["Pd", "8l", 0, 0.2616, 0.3636], ["As", "2c", 0.5, 0.5, 0]], "relaxed_in": "r²SCAN", "before_relaxation": {"source": "a calculated one from the Alexandria database", "space_group": "Immm", "cell": {"a": 4.613, "b": 5.687, "c": 13.622}, "sites": [["Nb", "4i", 0, 0, 0.1902], ["Pd", "4g", 0, 0.2475, 0], ["Pd", "4j", 0.5, 0, 0.3099], ["Pd", "8l", 0, 0.2618, 0.3634], ["As", "2c", 0.5, 0.5, 0]]}}, "values": {"formation_energy_eV_per_atom": -0.343, "energy_above_hull_meV_per_atom": 87, "cohesive_energy_eV_per_atom": 4.76, "band_gap_eV": 0.0, "states_at_fermi_level_per_eV_per_atom": 0.47, "unenhanced_sommerfeld_coefficient_mJ_per_K2_per_mol_of_atoms": 1.11, "density_g_per_cm3": 10.61, "volume_Å3_per_atom": 15.82, "magnetic_order": "none", "dimensions_of_bonding": 3, "is_polar": false, "nearest_neighbours_Å": {"Pd–As": 2.36, "Pd–Pd": 2.68, "Nb–Pd": 2.75}, "neighbours": {"Nb": "12 Pd at 2.75 to 2.93 Å [anticuboctahedron]", "Pd1": "2 As at 2.69 Å, 8 Pd (1 at 2.78, 1 at 2.84 and 6 at 2.94 Å) and 2 Nb at 2.93 Å", "Pd2": "8 Pd (2 at 2.70, 4 at 2.82 and 2 at 2.94 Å) and 4 Nb (2 at 2.80 and 2 at 2.81 Å) [anticuboctahedron]", "Pd3": "1 As at 2.36 Å, 7 Pd at 2.68 to 2.94 Å and 3 Nb (2 at 2.75 and 1 at 2.76 Å)", "As": "8 Pd (4 at 2.36 and 4 at 2.69 Å)"}, "shortest_distances_of_other_pairs_Å": {"Nb–Nb": 3.96}, "lowest_mixture_of_other_formulas": [{"formula": "NbPd3", "space_group": "Pmmn", "share_of_atoms": 0.667, "formation_energy_eV_per_atom": -0.442, "structure_is_from": "the Materials Project"}, {"formula": "Pd3As", "space_group": "I-4", "share_of_atoms": 0.303, "formation_energy_eV_per_atom": -0.368, "structure_is_from": "the Materials Project"}, {"formula": "NbAs", "space_group": "I4_1md", "share_of_atoms": 0.03, "formation_energy_eV_per_atom": -0.792, "structure_is_from": "the Materials Project"}], "energy_above_that_mixture_meV_per_atom": 87}, "notes_on_the_results": {"notes": ["No lower state came from starting with parallel or opposed spins."]}, "run_times": {"relaxation_and_ground_state": ["The learned potential PET-MAD, first guess at the structure, which DFT may not use (11 atoms): 8 s on 4 vCPUs (AMD EPYC).", "r²SCAN single point, 9 runs (11 atoms): from 6 s (256 k-points, light settings) to 39 s (200 k-points, spin-polarised, light settings) on 4 vCPUs, summing to 2.6 min.", "r²SCAN single point, 4 runs (22 atoms, spin-polarised, light settings): from 13 s (100 k-points) to 37 s (128 k-points) on 16 vCPUs, summing to 88 s.", "r²SCAN relaxation (11 atoms, 240 k-points, 6 steps): 13 s on 16 vCPUs (Intel Xeon).", "r²SCAN single point with band energies (11 atoms, 240 k-points, bands at 220 k-points): 9 s on 16 vCPUs (AMD EPYC).", "Together these used 40 vCPU-minutes."]}}